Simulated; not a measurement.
{"formula": "MgAu8Ge2", "space_group": "C2/m", "property": "plasma frequency and Fermi velocity", "method": {"name": "r²SCAN", "program": "The DFT code and BoltzTraP2 26.3.1", "known_error": "In our tests on 28 metals, its plasma frequencies missed the measured ones by 13% in the median and were mostly too high, most of all in the magnets Fe and FeSn, at 1.7 and 2.6 times the measured."}, "notes": ["BoltzTraP2 interpolated the bands from 6464 irreducible k-points. The sums over the Fermi surface are at 300 K, without spin–orbit coupling. The plasma frequency is Drude's, unscreened. All electrons are taken to have one mean free path λ, which isn't calculated. Correlations that make electrons heavier are left out."], "caution": "The crystal's structure or ground state is in some doubt; see the notes after the results.", "values": {"plasma_frequency_eV": 5.13, "rms_fermi_velocity_1e5_m_per_s": 7.63, "resistivity_times_mean_free_path_1e-16_ohm_m2": 15.2, "lowest_plasma_frequency_eV": 4.69, "highest_plasma_frequency_eV": 5.62, "resistivity_times_mean_free_path_along_best_axis_1e-16_ohm_m2": 13.0, "resistivity_times_mean_free_path_along_worst_axis_1e-16_ohm_m2": 17.7}, "structure": {"cell": {"a": 15.734, "b": 3.72, "c": 7.175, "beta": 106}, "sites": [["Mg", "2a", 0, 0, 0], ["Au", "4i", 0.1245, 0, 0.3918], ["Au", "4i", 0.1568, 0, 0.8241], ["Au", "4i", 0.3582, 0, 0.8994], ["Au", "4i", 0.4868, 0, 0.2925], ["Ge", "4i", 0.2863, 0, 0.3561]], "relaxed_in": "r²SCAN", "starting_structure": "a calculated one from the Alexandria database"}, "ground_state": {"method": "r²SCAN", "program": "dft", "energy_above_hull_meV_per_atom": 93, "magnetic_order": "none"}, "notes_on_the_results": {"notes": ["The plasma frequency is 5.62 eV along b, 5.03 at 20° from [101] and 4.69 at 22° from [10−1], with a root mean square of 5.13. On their own k-mesh, these sums have 0.32 states per eV and atom at the Fermi level.", "The resistivity times λ is 13.0 × 10⁻¹⁶ Ω m² along b, 15.8 at 13° from the normal to the ab plane and 17.7 at 13° from a, with a harmonic mean of 15.2.", "The remaining notes are on the crystal's structure and ground state.", "The crystal's relaxation moved far from the starting structure."]}, "run_times": {"this_property": ["r²SCAN single point with band energies, 17 runs (11 atoms, 240 k-points): from 13 s (bands at 320 k-points) to 47 s (bands at 923 k-points) on 16 vCPUs, summing to 8.5 min.", "BoltzTraP2, band interpolation and Boltzmann transport, 4 runs (11 atoms, 5 bands): from 7 s (112 irreducible k-points) to 36 s (2,269 irreducible k-points) on 4 vCPUs (AMD EPYC), summing to 63 s.", "BoltzTraP2, band interpolation and Boltzmann transport (11 atoms, 5 bands, 6,464 irreducible k-points): 1.7 min on 32 vCPUs (AMD EPYC).", "Together these used 3.2 vCPU-hours."]}}